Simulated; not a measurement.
{"what": "the Si 2p and Ge 2p XPS lines at a defect", "defect": "interstitial H", "place": "8.3 Å into the Si₀.₇₅Ge₀.₂₅ from interface 1, strained Si₀.₇₅Ge₀.₂₅(001) under SiO₂", "stack": "SiO₂ on strained Si₀.₇₅Ge₀.₂₅(001)", "series": ["XPS lines: interstitial H beside site 64 in a stack of SiO₂ on Si(001) (model 3), and in stacks of the same bonding, by the channel's share of Ge", "XPS lines: interstitial H in a stack of SiO₂ on strained Si₀.₇₅Ge₀.₂₅(001), by its depth at interface 1, strained Si₀.₇₅Ge₀.₂₅(001) under SiO₂"], "model": "The clean cell has 208 atoms and is 10.9 × 10.9 Å in the plane. It repeats 18 Å of Si₀.₇₅Ge₀.₂₅ and 12 Å of amorphous SiO₂, with no vacuum. In the plane the Si₀.₇₅Ge₀.₂₅ has r²SCAN's lattice constant of Si (a = 5.444 Å). The alloy is ordered, but its atoms that bond to the film's anions are all Si, and so are those that bear H. Its band edges are those of a 16-atom cell of another order, which in r²SCAN lay within 0.06 eV (about 10% of the gap) of the mean of six random 64-atom ones. The film is one small, fully bonded network of about 2.2 g/cm³, which stands in for the glass. The channel's atoms with one, two and three bonds to O number 2, 5 and 2 at interface 1, and 2, 5 and 0 at interface 2. The cell has the bonds of a model of SiO₂ on Si(001). That is one of 48 networks that were annealed by switching bonds under a model of springs, with six H atoms on chosen sorts of site. The learned potential PET-MAD relaxed the lowest, and r²SCAN chose among eight for a low energy, a clean gap, a small field in the channel and a usual density. The cell was aged until 47 anneals and pushes with PET-MAD proposed nothing that r²SCAN put 0.01 eV lower. r²SCAN then relaxed its atoms and its period. A real interface has many local structures, and this is only one. The disorder of so small a cell leaves a built-in field of about 0.5 V/nm in the film, in HSE06, which shifts its levels with depth. The alloy's order has two planes of pure Si and two of half Ge in turn, which a trend with depth will follow. The three planes beside interface 2 have no Ge.", "method": "XPS binding energies by ΔSCF in VASP 6.6.1, with plane waves to 420 eV and PAW potentials, in the screened hybrid HSE06, the meta-GGA r²SCAN and the GGA PBEsol, each self-consistent. A binding energy is the total energy with one core electron taken from one atom, less the ground state's, with the atoms held. The valence electrons relax about the hole. The hole is spherical and has no spin, and the other core electrons are frozen, so there are no multiplets, spin–orbit splittings, satellites or widths. The structures were relaxed beforehand in our DFT code's HSE06. The runs have the one k-point (¼, ¼, ¼). The electron leaves the cell, and the hole's periodic images are removed by this study's own solution of Komsa and Pasquarello's model, with the layers' calculated optical permittivities. That leaves a lone hole at its nearest interface, with the thick layer on each side going on for ever, and with any layer of under 8.5 Å between them as it is. No layer has free carriers. The defect has the lowest form that a search found near its site, from starts that were built by rule or proposed by learned potentials. It's named as it was built, and its bonds show what it became. Only a few of the added and near atoms have a hole. Most near ones were picked for a bond to an added atom or for the largest change of their potential in our DFT code, so they aren't typical. Each charge has the spin that a search for lower electronic states found in our DFT code, and keeps it with the hole. Of the charges that stayed at the defect, those given are up to three that HSE06 has lowest as the Fermi level crosses the gap of Si₀.₇₅Ge₀.₂₅, with the one at its top, and the neutral one of a bare O vacancy. None under −4 was tried, and those over +4 only for some impurities and added protons. The defect's own images are removed by that model too, with static permittivities, and its cell is lined up with the clean stack at the far atoms. The PAW files are Ge_d_GW, H, O and Si_GW. VASP's warning from BRMIX comes once, as a charged cell's run starts from neutral atoms' densities, and is harmless there. Where mixing didn't settle, a run went on by direct minimisation, and any error from FEXCP is that first try's.", "known_errors": "Against measurements, this study's HSE06 values (r²SCAN's at metals) were off on average by 0.32 eV (28.4%) in 55 shifts of atoms at interfaces or defects (with the right sign in 50 of the 51 of 0.3 eV or more), 0.33 eV (12.1%) in 16 shifts between layers (with the right sign in 16 of the 16 of 0.3 eV or more) and 0.42 eV (42% of a typical shift of 1 eV) in 38 lines counted from another element's or from a metal's Fermi level. Our marks are 25% with nine right signs in ten for each of the first two groups, and 0.5 eV for the third. By those, the first misses. Without GeO₂'s values, whose miss led us to change Ge's PAW file, the first group was 0.29 eV (26.6%) off, and the first misses. 49 more measured values have no calculated one. A measured peak's assignment to a bonding is itself often inferred, and some were measured on another shell, as Ga's and Ge's 3d. Of the shifts in the first two groups, Si's 36 were 0.20 eV (10.8%) off; Ge's 5 were 0.70 eV (39%) off, too small. As a test of the frozen core, HSE06's shifts between gas molecules were set against all-electron ΔSCF in PySCF: Si 2p was, on average over 5 shifts, 0.26 eV (12%) too large; Ge 2p was, on average over 4 shifts, 0.04 eV (1%) too large. In r²SCAN, a cell of twice the area moved six shifts in three clean stacks by up to 0.04 eV (4% of a shift of 1 eV), and a 4 × 4 mesh of k-points by up to 0.01. A shift between two layers includes this model's interface dipole. Its error can only be judged from the band offsets, which have the functional's own error too. Over this study's defects the size checks average 0.02, 0.03 and 0.07 eV at charges 0, ±1 and ±2 (about 9, 3 and 6% of the initial-state changes), though far-reaching forms have none. At ±3 and ±4, where few have one, the correction for the defect's images averages 0.4 eV (25%). No higher charge has one, so those are the least sure. ", "notes": ["No value is given where the hole pulls an empty level under the filled ones, and draws electrons into it, which sudden photoemission need not do. That is so in r²SCAN and PBEsol for Si55 in charge +1 and Ge61 in charge +1."], "conventions": "A shift is positive where the binding energy is higher, and counts from a layer's mean line in the clean stack: Si 2p and Ge 2p from that of the Si₀.₇₅Ge₀.₂₅. A mean line is that of the layer's regular inner atoms, with their mean initial state and the mean screening of up to three of them. A shift's initial-state part is that of the core's Kohn–Sham level in the ground state, and its final-state part is the rest, which comes from how the hole is screened. Each binding energy is calculated as a difference from the same line in a gas, and put on an absolute scale by the measured Si 2p at 107.3 eV in SiH₄ (as given in Ozaki, arXiv:1607.05544, 2016). A shift uses no measured value. The valence edge of Si₀.₇₅Ge₀.₂₅ is its bulk's, at the layer's middle in the clean stack, in each functional's own bands, and a crystal's includes spin–orbit coupling. Its distance from this cell's last filled level is our DFT code's, with r²SCAN's for PBEsol. A measurement from the Fermi level is higher by that level's height over the edge. An IAO charge is an atom's charge in our DFT code's intrinsic atomic orbitals, in HSE06, without the hole. Atoms keep their numbers in the clean stack. A depth counts from the plane that divides two layers, which an interface's own atoms can lie on either side of. Both interfaces are strained Si₀.₇₅Ge₀.₂₅(001) under SiO₂. Added atoms follow the last. A change is an atom's binding energy with the defect, less its own in the clean stack. Places in Å count from the defect's centre, with z across the layers. A size check is what a cell of twice the area, relaxed again, would add to a line's initial-state part, going by the potential at that atom in our DFT code's HSE06. The values don't include it.", "mean_lines_of_the_clean_stack": [{"line": "Si 2p", "layer": "Si₀.₇₅Ge₀.₂₅", "inner_atoms": 56, "of_which_a_hole_counts_in_the_mean": 1, "shift_eV": "the zero", "Si 2p binding energy from the valence edge of Si₀.₇₅Ge₀.₂₅, eV": {"HSE06": 99.41, "r²SCAN": 99.53, "PBEsol": 99.84}, "standard_deviation_of_their_initial_state_shifts_in_PBEsol_eV": 0.09, "slope_of_the_layer's_initial_state_shifts_along_z_in_PBEsol_eV_per_nm": -0.04, "part of the line that is screening by the other layers, in the continuum model, eV": 0.02}, {"line": "Ge 2p", "layer": "Si₀.₇₅Ge₀.₂₅", "inner_atoms": 16, "of_which_a_hole_counts_in_the_mean": 1, "shift_eV": "the zero", "Ge 2p binding energy from the valence edge of Si₀.₇₅Ge₀.₂₅, less that of gaseous GeH₄ from the vacuum, eV": {"HSE06": -7.94, "r²SCAN": -7.82, "PBEsol": -7.57}, "standard_deviation_of_their_initial_state_shifts_in_PBEsol_eV": 0.03, "slope_of_the_layer's_initial_state_shifts_along_z_in_PBEsol_eV_per_nm": -0.04, "part of the line that is screening by the other layers, in the continuum model, eV": 0.03}, {"line": "Si 2p", "layer": "amorphous SiO₂", "inner_atoms": 17, "of_which_a_hole_counts_in_the_mean": 3, "shift_eV": {"HSE06": 4.19, "r²SCAN": 4.3, "PBEsol": 3.9}, "Si 2p binding energy from the valence edge of Si₀.₇₅Ge₀.₂₅, eV": {"HSE06": 103.6, "r²SCAN": 103.83, "PBEsol": 103.75}, "standard_deviation_of_their_initial_state_shifts_in_PBEsol_eV": 0.22, "slope_of_the_layer's_initial_state_shifts_along_z_in_PBEsol_eV_per_nm": 0.67, "part of the line that is screening by the other layers, in the continuum model, eV": -0.24}], "the_same_atoms_in_the_clean_stack": [{"atom": "Si55", "place": "8.9 Å into the Si₀.₇₅Ge₀.₂₅ from interface 2", "bonds_angstrom": {"Si64": 2.351, "Si46": 2.351, "Si47": 2.353, "Ge61": 2.391}, "iao_charge": 0.02, "Si 2p shift, eV": {"HSE06": 0.01, "r²SCAN": 0.01, "PBEsol": 0.01}, "parts_of_PBEsol's_shift_eV": {"initial_state": 0.02, "final_state": -0.01}}, {"atom": "Si64", "place": "7.8 Å into the Si₀.₇₅Ge₀.₂₅ from interface 1", "bonds_angstrom": {"Si72": 2.331, "Si56": 2.345, "Si55": 2.351, "Ge71": 2.386}, "iao_charge": 0.02, "Si 2p shift, eV": {"HSE06": -0.03, "r²SCAN": -0.03, "PBEsol": -0.03}, "parts_of_PBEsol's_shift_eV": {"initial_state": -0.04, "final_state": 0.01}}, {"atom": "Ge61", "place": "7.7 Å into the Si₀.₇₅Ge₀.₂₅ from interface 1", "bonds_angstrom": {"Si50": 2.365, "Si68": 2.377, "Si55": 2.391, "Ge69": 2.423}, "iao_charge": -0.07, "Ge 2p shift, eV": {"HSE06": -0.03, "r²SCAN": -0.03, "PBEsol": -0.03}, "parts_of_PBEsol's_shift_eV": {"initial_state": -0.03, "final_state": 0.0}}], "with_the_defect": [{"charge": "+1", "net_spin_moment_mu_B": 0, "Fermi levels at which our DFT code's HSE06 has it lowest of the charges that stayed at the defect, in eV over the valence edge of Si₀.₇₅Ge₀.₂₅ where that layer comes nearest, in a gap of 0.91 eV": [0.0, 0.46], "place": "8.1 Å into the Si₀.₇₅Ge₀.₂₅ from interface 1", "new_bonds_angstrom": {"Si55–H209": 1.57, "Ge61–H209": 1.68}, "broken_bonds_angstrom": {"Si55–Ge61": 3.18}, "atoms_with_a_hole": [{"atom": "Si55", "which": "bonded to the added H", "place": "8.7 Å into the Si₀.₇₅Ge₀.₂₅ from interface 2", "bonds_angstrom": {"H209": 1.57, "Si47": 2.334, "Si46": 2.335, "Si64": 2.338}, "iao_charge": 0.2, "Si 2p shift, eV": {"HSE06": 0.94}, "change_eV": {"HSE06": 0.93}, "size_check_eV": -0.01}, {"atom": "Si64", "which": "2.9 Å from the defect's centre", "place": "7.8 Å into the Si₀.₇₅Ge₀.₂₅ from interface 1", "bonds_angstrom": {"Si56": 2.331, "Si72": 2.333, "Si55": 2.338, "Ge71": 2.389}, "iao_charge": 0.02, "Si 2p shift, eV": {"HSE06": 0.32, "r²SCAN": 0.3, "PBEsol": 0.26}, "parts_of_PBEsol's_shift_eV": {"initial_state": 0.26, "final_state": 0.0}, "change_eV": {"HSE06": 0.35, "r²SCAN": 0.33, "PBEsol": 0.29}, "parts_of_PBEsol's_change_eV": {"initial_state": 0.3, "final_state": -0.01}, "size_check_eV": 0.01}, {"atom": "Ge61", "which": "bonded to the added H", "place": "7.4 Å into the Si₀.₇₅Ge₀.₂₅ from interface 1", "bonds_angstrom": {"H209": 1.675, "Si50": 2.348, "Si68": 2.363, "Ge69": 2.41}, "iao_charge": 0.16, "Ge 2p shift, eV": {"HSE06": 1.04}, "change_eV": {"HSE06": 1.07}, "size_check_eV": -0.02}], "near_atoms_angstrom": {"H209": [0.0, 0.0, 0.0], "Si55": [0.69, -0.83, -1.14], "Ge61": [-1.15, 1.0, 0.69], "Si64": [1.94, -2.08, 0.38], "Ge69": [0.5, 2.22, 1.95], "Si68": [-2.34, -0.64, 1.91], "Si46": [1.93, 0.74, -2.35], "Si47": [-0.91, -2.02, -2.35], "Si50": [-2.27, 2.14, -1.03], "Si78": [1.79, 0.64, 3.15], "Si72": [3.17, -0.69, 1.8], "Si79": [-0.86, -1.93, 3.17], "Ge71": [0.55, -3.34, 1.85], "Si54": [3.23, 2.09, -0.92], "Si62": [1.88, 3.48, 0.44], "Si60": [-3.59, -1.98, 0.43], "Si52": [-2.22, -3.35, -0.92]}, "PBEsol's initial-state changes of the near atoms' lines, with no hole, eV": {"Si55 2p": 0.73, "Ge61 2p": 0.89, "Si64 2p": 0.3, "Ge69 2p": 0.39, "Si68 2p": 0.37, "Si46 2p": 0.33, "Si47 2p": 0.35, "Si50 2p": 0.39, "Si78 2p": 0.32, "Si72 2p": 0.3, "Si79 2p": 0.31, "Ge71 2p": 0.28, "Si54 2p": 0.29, "Si62 2p": 0.3, "Si60 2p": 0.29, "Si52 2p": 0.28}}, {"charge": "−1", "net_spin_moment_mu_B": 0, "Fermi levels at which our DFT code's HSE06 has it lowest of the charges that stayed at the defect, in eV over the valence edge of Si₀.₇₅Ge₀.₂₅ where that layer comes nearest, in a gap of 0.91 eV": [0.46, 0.91], "place": "8.9 Å into the Si₀.₇₅Ge₀.₂₅ from interface 2", "new_bonds_angstrom": {"Si64–H209": 1.66}, "atoms_with_a_hole": [{"atom": "Si55", "which": "2.6 Å from the defect's centre", "place": "8.9 Å into the Si₀.₇₅Ge₀.₂₅ from interface 2", "bonds_angstrom": {"Si64": 2.332, "Si47": 2.338, "Si46": 2.343, "Ge61": 2.374}, "iao_charge": 0.01, "Si 2p shift, eV": {"HSE06": -0.53, "r²SCAN": -0.52, "PBEsol": -0.44}, "parts_of_PBEsol's_shift_eV": {"initial_state": -0.41, "final_state": -0.03}, "change_eV": {"HSE06": -0.55, "r²SCAN": -0.53, "PBEsol": -0.46}, "parts_of_PBEsol's_change_eV": {"initial_state": -0.43, "final_state": -0.03}, "size_check_eV": 0.0}, {"atom": "Si64", "which": "bonded to the added H", "place": "8.0 Å into the Si₀.₇₅Ge₀.₂₅ from interface 1", "bonds_angstrom": {"H209": 1.657, "Si72": 2.318, "Si56": 2.325, "Si55": 2.332, "Ge71": 2.569}, "iao_charge": 0.1, "Si 2p shift, eV": {"HSE06": -0.48, "r²SCAN": -0.47, "PBEsol": -0.43}, "parts_of_PBEsol's_shift_eV": {"initial_state": -0.47, "final_state": 0.04}, "change_eV": {"HSE06": -0.44, "r²SCAN": -0.44, "PBEsol": -0.4}, "parts_of_PBEsol's_change_eV": {"initial_state": -0.43, "final_state": 0.03}, "size_check_eV": -0.03}, {"atom": "Ge61", "which": "4.5 Å from the defect's centre", "place": "7.7 Å into the Si₀.₇₅Ge₀.₂₅ from interface 1", "bonds_angstrom": {"Si50": 2.357, "Si68": 2.372, "Si55": 2.374, "Ge69": 2.428}, "iao_charge": -0.08, "Ge 2p shift, eV": {"HSE06": -0.31, "r²SCAN": -0.3, "PBEsol": -0.26}, "parts_of_PBEsol's_shift_eV": {"initial_state": -0.25, "final_state": -0.01}, "change_eV": {"HSE06": -0.28, "r²SCAN": -0.27, "PBEsol": -0.23}, "parts_of_PBEsol's_change_eV": {"initial_state": -0.22, "final_state": -0.01}, "size_check_eV": -0.01}], "near_atoms_angstrom": {"H209": [0.0, 0.0, 0.0], "Si64": [-0.91, -0.93, 1.03], "Si46": [-1.14, 1.54, -1.37], "Si43": [1.56, -1.17, -1.39], "Si55": [-2.6, 0.24, -0.07], "Ge57": [1.59, 1.56, 1.38], "Si56": [0.25, -2.61, -0.09], "Si40": [0.17, 0.14, -2.73], "Si72": [0.2, 0.18, 2.74], "Si51": [2.93, 0.19, -0.04], "Si54": [0.2, 2.93, -0.01], "Ge71": [-2.31, -2.35, 2.65], "Si47": [-3.92, -1.13, -1.42], "Si48": [-1.13, -3.93, -1.43], "Ge61": [-3.95, 1.59, 1.34], "Ge59": [1.57, -3.96, 1.34], "Ge39": [-2.48, -2.48, -2.78]}, "PBEsol's initial-state changes of the near atoms' lines, with no hole, eV": {"Si64 2p": -0.43, "Si46 2p": -0.31, "Si43 2p": -0.3, "Si55 2p": -0.43, "Ge57 2p": -0.3, "Si56 2p": -0.42, "Si40 2p": -0.26, "Si72 2p": -0.37, "Si51 2p": -0.24, "Si54 2p": -0.24, "Ge71 2p": -0.58, "Si47 2p": -0.24, "Si48 2p": -0.24, "Ge61 2p": -0.22, "Ge59 2p": -0.22, "Ge39 2p": -0.21}}], "agreement_of_the_functionals_on_the_changes": {"margin": 0.1, "all methods": {"on_each_atom's_sign": {"agree": 4, "disagree": 0}, "on_each_pair's_order": {"agree": 5, "disagree": 0, "too_close_to_tell": 1}}, "r²SCAN against HSE06": {"on_each_atom's_sign": {"agree": 4, "disagree": 0}, "on_each_pair's_order": {"agree": 5, "disagree": 0, "too_close_to_tell": 1}, "mean_difference": 0.0025, "mean_absolute_difference_as_percent_of_the_mean_size": 3.1, "mean_absolute_difference_in_changes_between_atoms_as_percent_of_their_mean_size": 4.5}, "PBEsol against HSE06": {"on_each_atom's_sign": {"agree": 4, "disagree": 0}, "on_each_pair's_order": {"agree": 5, "disagree": 0, "too_close_to_tell": 1}, "mean_difference": 0.03, "mean_absolute_difference_as_percent_of_the_mean_size": 14.8, "mean_absolute_difference_in_changes_between_atoms_as_percent_of_their_mean_size": 16.1}}, "median minutes for one hole on 32 CPUs, with each functional starting from the last one's orbitals": {"PBEsol": 3.6, "r²SCAN": 4.7, "HSE06": 20.5}, "run_times": ["single points of the ground state in VASP, in PBEsol, then r²SCAN, then HSE06, 3 runs (208 to 209 atoms): 1,667 to 2,694 s each on 32 vCPUs (AMD EPYC, Intel Xeon).", "single points with a core hole in VASP, in PBEsol, then r²SCAN, then HSE06, 14 runs (208 to 209 atoms): 1,120 to 2,847 s each on 32 vCPUs (AMD EPYC, Intel Xeon)."]}